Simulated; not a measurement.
{"formula": "BaGa2GeO6", "space_group": "C2/c", "property": "band gap", "method": {"name": "HSE06, without phonons or spin–orbit coupling, but for the values that name the coupling", "program": "dft", "known_error": "In our tests on crystals other than halides to which it gave 4 to 6 eV, HSE06 missed 14 measured band gaps by 0.4 eV on average, nearly always too narrow, and 28 edges of absorption by as much, either way."}, "notes": ["Coordinates of k are in the reciprocal axes of the conventional cell."], "structure": {"cell": {"a": 11.437, "b": 9.546, "c": 6.595, "beta": 122.06}, "sites": [["Ba", "4e", 0, 0.1972, 0.25], ["Ga", "8f", 0.2046, 0.4414, 0.1339], ["Ge", "4e", 0, 0.8153, 0.25], ["O", "8f", 0.104, 0.0813, 0.6888], ["O", "8f", 0.1092, 0.2759, 0.0106], ["O", "8f", 0.1722, 0.445, 0.3846]], "relaxed_in": "r²SCAN", "starting_structure": "a calculated one from the Alexandria database"}, "values": {"band_gap_eV": 4.32, "gap_type": "indirect", "valence_top_at": "zone-boundary point k = (1, 0, 0)", "conduction_bottom_at": "Γ", "least_direct_gap_eV": 4.37, "least_direct_gap_at": "Γ", "band_gap_with_spin_orbit_eV": 4.32}, "ground_state": {"method": "r²SCAN", "program": "dft", "energy_above_hull_meV_per_atom": 102, "band_gap_eV": 3.15, "magnetic_order": "none"}, "notes_on_the_results": {"notes": ["Spin–orbit coupling doesn't change the gap in r²SCAN on this structure, and so is taken not to change HSE06's."]}, "run_times": {"this_property": ["HSE06 single point with band energies (20 atoms, 18 k-points, bands at 4 k-points): 19 s on 16 vCPUs (AMD EPYC).", "r²SCAN+SOC single point with band energies (20 atoms, 32 k-points, with a search for the band edges over many further k-points): 17 s on 16 vCPUs (AMD EPYC).", "Together these used 9.6 vCPU-minutes.", "Of these, the runs added for a study of the band edges with spin–orbit coupling (methods run: r²SCAN+SOC) used 4.5 vCPU-minutes.", "A calculation may also rest on runs that weren't added for it."]}}